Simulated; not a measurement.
{"formula": "SnGe4Te4Se", "space_group": "R3m", "property": "infrared spectrum", "method": {"name": "r²SCAN+rVV10, from the harmonic vibrations at Γ and the Born charges, with the response to a field in r²SCAN", "program": "dft", "known_error": "In our tests of r²SCAN on 200 measured infrared and Raman lines of 41 crystals, half of the frequencies were within 1.6% and nine in ten within 7%, soft ones worst, but no intensity was compared with a measurement."}, "notes": ["By symmetry, the optical modes are 9A1 + 9E, seen in both Raman and infrared spectra.", "Only a few kinds of bond are examined in naming a mode's motion, so it may also stretch others.", "The lines are at their harmonic, transverse frequencies. Stability away from Γ wasn't calculated. Intensities are areas, averaged over directions and for a mole of the formula as it's written. A relative one has the largest as 100. Brackets give the direction of the field that is absorbed. Only the main shares of the kinetic energy are given.", "The values leave out spin–orbit coupling.", "The remaining notes are on the crystal's structure and ground state.", "Without spin–orbit coupling, a narrow gap in r²SCAN+rVV10 of a compound of Sb, Te, Hg or Tl can be too wide as well as too narrow."], "structure": {"cell": {"a": 4.179, "c": 54.037}, "sites": [["Sn", "3a", 0, 0, 0], ["Ge", "3a", 0, 0, 0.1965], ["Ge", "3a", 0, 0, 0.3971], ["Ge", "3a", 0, 0, 0.5959], ["Ge", "3a", 0, 0, 0.7969], ["Te", "3a", 0, 0, 0.0909], ["Te", "3a", 0, 0, 0.2897], ["Te", "3a", 0, 0, 0.4907], ["Te", "3a", 0, 0, 0.8902], ["Se", "3a", 0, 0, 0.6934]], "relaxed_in": "r²SCAN+rVV10", "starting_structure": "a calculated one from the Materials Project"}, "values": {"infrared_active_lines": 18, "strongest_line_cm-1": 93, "its_intensity_km_per_mol": 6263, "total_intensity_km_per_mol": 7479, "highest_polar_longitudinal_frequency_cm-1": 184, "lines": [{"frequency_cm-1": 36, "symmetry": "E (⊥ c)", "relative_intensity": 0, "raman_active": true, "kinetic_energy": "Te 49%, Ge 41%"}, {"frequency_cm-1": 38, "symmetry": "E (⊥ c)", "relative_intensity": 0, "raman_active": true, "kinetic_energy": "Te 34%, Ge 30%, Sn 24%"}, {"frequency_cm-1": 49, "symmetry": "A1 (∥ c)", "relative_intensity": 0, "raman_active": true, "kinetic_energy": "Te 67%, Ge 33%"}, {"frequency_cm-1": 51, "symmetry": "A1 (∥ c)", "relative_intensity": 0, "raman_active": true, "kinetic_energy": "Te 39%, Sn 24%, Ge 20%"}, {"frequency_cm-1": 59, "symmetry": "E (⊥ c)", "relative_intensity": 0, "raman_active": true, "kinetic_energy": "Te 36%, Ge 31%, Sn 25%"}, {"frequency_cm-1": 64, "symmetry": "E (⊥ c)", "relative_intensity": 0, "raman_active": true, "kinetic_energy": "Te 54%, Ge 45%"}, {"frequency_cm-1": 83, "symmetry": "A1 (∥ c)", "relative_intensity": 0, "raman_active": true, "kinetic_energy": "Te 47%, Sn 21%, Se 16%"}, {"frequency_cm-1": 85, "symmetry": "A1 (∥ c)", "relative_intensity": 0, "raman_active": true, "kinetic_energy": "Te 73%, Ge 25%"}, {"frequency_cm-1": 93, "symmetry": "E (⊥ c)", "relative_intensity": 100, "raman_active": true, "kinetic_energy": "Ge 50%, Te 31%", "motion": "stretches Ge–Te"}, {"frequency_cm-1": 126, "symmetry": "E (⊥ c)", "relative_intensity": 0, "raman_active": true, "kinetic_energy": "Ge 32%, Se 31%, Te 25%"}, {"frequency_cm-1": 129, "symmetry": "E (⊥ c)", "relative_intensity": 0, "raman_active": true, "kinetic_energy": "Ge 49%, Te 40%", "motion": "stretches Ge–Te"}, {"frequency_cm-1": 141, "symmetry": "A1 (∥ c)", "relative_intensity": 19, "raman_active": true, "kinetic_energy": "Ge 44%, Te 25%, Se 19%", "motion": "stretches Ge–Te"}, {"frequency_cm-1": 144, "symmetry": "E (⊥ c)", "relative_intensity": 0, "raman_active": true, "kinetic_energy": "Ge 40%, Te 35%, Se 19%"}, {"frequency_cm-1": 147, "symmetry": "E (⊥ c)", "relative_intensity": 0, "raman_active": true, "kinetic_energy": "Ge 54%, Te 45%", "motion": "stretches Ge–Te"}, {"frequency_cm-1": 174, "symmetry": "A1 (∥ c)", "relative_intensity": 0, "raman_active": true, "kinetic_energy": "Se 36%, Sn 28%, Ge 23%"}, {"frequency_cm-1": 178, "symmetry": "A1 (∥ c)", "relative_intensity": 0, "raman_active": true, "kinetic_energy": "Ge 67%, Te 33%", "motion": "stretches Ge–Te"}, {"frequency_cm-1": 181, "symmetry": "A1 (∥ c)", "relative_intensity": 0, "raman_active": true, "kinetic_energy": "Ge 68%, Te 27%", "motion": "stretches Ge–Te"}, {"frequency_cm-1": 184, "symmetry": "A1 (∥ c)", "relative_intensity": 0, "raman_active": true, "kinetic_energy": "Ge 74%, Te 25%", "motion": "stretches Ge–Te"}]}, "ground_state": {"method": "r²SCAN+rVV10", "program": "dft", "energy_above_hull_meV_per_atom": 33, "magnetic_order": "none"}, "notes_on_the_results": {"notes": ["The Born charges, as means over directions and each element's atoms, are 4.62 for Sn, 4.76 for Ge, −4.62 for Te and −5.16 for Se. A line's dipole needn't follow from the mean Born charges, since their principal values run from 2.99 to 5.84 for Ge and from −5.67 to −3.03 for Te."]}, "run_times": {"this_property": ["r²SCAN+rVV10 finite-difference Γ-point phonons with their ground state (10 atoms, 169 k-points): 6.9 min on 4 vCPUs (Intel Xeon 6975P-C).", "r²SCAN DFPT permittivity and Born charges with their ground state (10 atoms, 169 k-points, 289-point k-mesh for the density and further k-points of its own for the field's response): 16 min on 4 vCPUs (Intel Xeon Platinum 8259CL).", "Together these used 92 vCPU-minutes."]}}